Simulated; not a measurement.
{"formula": "C10H4Cl2N2S", "space_group": "P-1", "property": "refractive index and optical absorption", "method": {"name": "r²SCAN+rVV10 by independent particles, moved to HSE06's gap, without excitons, local fields, phonons or spin–orbit coupling", "program": "dft", "known_error": "In our tests on three crystals of molecules or rare-gas atoms the refractive index was 6 to 9% too high, partly because their relaxed cells are denser than the measured ones."}, "notes": ["Local fields, which are strong in a molecule or a molecular ion, would lower the index most along its bonds, and can halve the birefringence.", "The onsets rest on HSE06's gap, which is too narrow in such crystals, and leave out excitons, which lower a real edge and so take back much of that error, or reverse it. In our two tests, that gap lay 0.3 and 0.4 eV above the measured edge of absorption.", "Coordinates of k are in the reciprocal axes of the conventional cell."], "caution": "The crystal's structure or ground state is in some doubt; see the notes after the results.", "structure": {"cell": {"a": 6.647, "b": 8.581, "c": 9.459, "alpha": 67.71, "beta": 82.33, "gamma": 70.02}, "sites": [["C", "2i", 0.1525, 0.3066, 0.3436], ["C", "2i", 0.1799, 0.3295, 0.1897], ["C", "2i", 0.1937, 0.0682, 0.6143], ["C", "2i", 0.2032, 0.1337, 0.4499], ["C", "2i", 0.2559, 0.1836, 0.1415], ["C", "2i", 0.262, 0.8857, 0.6707], ["C", "2i", 0.2803, 0.9867, 0.401], ["C", "2i", 0.2865, 0.7505, 0.8172], ["C", "2i", 0.3066, 0.0111, 0.2465], ["C", "2i", 0.3194, 0.8286, 0.5364], ["H", "2i", 0.0949, 0.4193, 0.3808], ["H", "2i", 0.1453, 0.4623, 0.1045], ["H", "2i", 0.2753, 0.2067, 0.0203], ["H", "2i", 0.366, 0.8979, 0.2101], ["N", "2i", 0.355, 0.5821, 0.8428], ["N", "2i", 0.3929, 0.6663, 0.5403], ["S", "2i", 0.4284, 0.5037, 0.7049], ["Cl", "2i", 0.1066, 0.2107, 0.7119], ["Cl", "2i", 0.2173, 0.8094, 0.9784]], "relaxed_in": "r²SCAN+rVV10", "starting_structure": "a measured one from the Crystallography Open Database"}, "values": {"refractive_index_at_long_wavelengths": 2.13, "electronic_permittivity": 4.71, "refractive_index_at_589_nm": 2.55, "refractive_index_at_589_nm_by_polarisation": {"along a": 1.64, "at 13° from c": 2.28, "nearly perpendicular to the ac plane": 3.72}, "birefringence_at_long_wavelengths": 1.041, "birefringence_at_589_nm": 2.081, "abbe_number": null, "onset_of_direct_absorption_at_1_per_μm_eV": 2.18, "onset_above_band_gap_eV": 0.0, "onset_of_direct_absorption_at_10_per_μm_eV": 2.51, "direct_absorption_at_589_nm_per_μm": 0, "efficiency_of_an_ideal_solar_cell_0.5_μm_thick_by_direct_absorption_percent": 19.0}, "ground_state": {"method": "r²SCAN+rVV10", "program": "dft", "energy_above_hull_meV_per_atom": 334, "magnetic_order": "none"}, "notes_on_the_results": {"notes": ["Every transition is moved up by 0.57 eV, which makes the least direct gap 2.18 eV, as in HSE06. That is also its band gap.", "The transition across r²SCAN+rVV10's least direct gap, at the zone-boundary point k = (0, 0.5, 0), is weak: its Kane energy 2|p|²/m is 0.89 eV, as a mean over polarisations. The first transition at that point whose mean Kane energy is 1 eV or more lies 0.69 eV higher.", "Some polarisation reaches 1 per μm at 2.18 eV, and at 2.56 eV all of them do, a spread of 0.38 eV. The first polarisation lies nearly perpendicular to the ac plane and the last at 43° from c, 80° apart.", "Up to 9 eV, the mean ε₂, smoothed by 0.1 eV, has peaks of 5.4 at 3.2 eV, 8.6 at 4.4 eV, 2.4 at 5.4 eV and 4.0 at 6.6 eV.", "The mean index rises by 0.2731 from 656 to 486 nm, for an Abbe number of 5.7, which doesn't count, since the crystal absorbs at or near those wavelengths.", "The mean indices, the absorption, its onsets and the efficiency are from n and k averaged over the three principal polarisations, whose permittivities are the eigenvalues of the complex tensor. The electronic permittivity is the mean of those eigenvalues in the static limit, and so needn't be the mean index squared.", "Sunlight (AM1.5G) offers 11.1 mA/cm² above the band gap of 2.18 eV, of which a film 500 nm thick on a mirror, with no reflection at its front, absorbs 11.0. With only the radiative loss of a perfect absorber with that gap, a film's efficiency would be 19.0%.", "The remaining notes are on the crystal's structure and ground state.", "Its volume ends 7% smaller than in the measured structure from which it began. The calculation leaves out thermal and zero-point expansion.", "In our tests on crystals of molecules, so narrow a gap in r²SCAN+rVV10 was typically 25 to 40% narrower than HSE06's, which may itself be too narrow."]}, "run_times": {"this_property": ["HSE06 single point with band energies (38 atoms, 24 k-points, bands at 4 k-points): 19 s on 32 vCPUs (AMD EPYC).", "r²SCAN+rVV10 single point with independent-particle optics (38 atoms, 48 k-points, 179 bands, k·p interpolation between the k-points): 56 s on 16 vCPUs (AMD EPYC).", "r²SCAN+rVV10 single point with independent-particle optics (38 atoms, 48 k-points, 1 k-point for the optics, 52 empty bands): 39 s on 16 vCPUs (AMD EPYC).", "Together these used 35 vCPU-minutes."]}}